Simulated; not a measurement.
{"formula": "MnNi2Au", "space_group": "P4/mmm", "property": "optical response and colour of a metal", "method": {"name": "r²SCAN", "program": "dft", "known_error": "In our tests on 21 metals, its reflectance near 633 nm missed the measured one by 4 percentage points in the median, but by 19 to 28 in copper, TiN and AuAl₂, and in an earlier test by 38 in VN."}, "notes": ["The spectrum is that of independent particles, without local fields or spin–orbit coupling. The free electrons' damping isn't calculated, but taken as 0.1 eV. The transitions between bands are smeared by 0.1 eV, and their lifetimes, which would smooth peaks and dips, are left out.", "A reflectance is a flat surface's at normal incidence, and the colour is that of its mirror reflection in daylight. They and ε are means over polarisations. The film is free-standing and has that mean ε, and the sunlight is AM1.5G. The sphere is far smaller than the wavelength, and a value for a range is a mean over photon energy. The dip is the lowest clear local minimum from 390 to 750 nm, and its place is only rough.", "r²SCAN puts the filled d bands of Au too high, so any transitions from them begin too low, in a true metal by some tenths of an eV. These are the figures of the magnetic order that is given, and can change much with that order. The plasma energy and colour can be far off if the moments are false.", "The lowest plasmon is taken as the first energy at which ε₁ rises through zero with an ε₂ under 2, or under 5 if that zero is sharp.", "The remaining notes are on the crystal's structure and ground state.", "r²SCAN can give a metal moments that are too large, or that the real one lacks, and can choose the wrong order."], "structure": {"cell": {"a": 3.79, "c": 3.633}, "sites": [["Mn", "1a", 0, 0, 0], ["Ni", "2e", 0, 0.5, 0.5], ["Au", "1c", 0.5, 0.5, 0]], "relaxed_in": "r²SCAN", "starting_structure": "a calculated one from the Alexandria database"}, "values": {"unscreened_plasma_energy_of_free_electrons_eV": 5.9, "polarisation_of_plasmon_and_onset": "none, as they are those of the mean ε", "lowest_plasmon_eV": null, "interband_onset_eV": null, "reflectance_percent": {"450 nm": 58, "550 nm": 63, "633 nm": 63, "650 nm": 61}, "permittivity_at_633_nm": {"ε1": -2.1, "ε2": 33}, "dip_in_reflectance": {"wavelength_nm": 460, "reflectance_percent": 57}, "interband_ε2": {"0.5 eV": 46, "0.75 eV": 20, "1 eV": 20, "1.25 eV": 19, "1.5 eV": 20, "2 eV": 31, "3 eV": 16, "5 eV": 5.0}, "plasmonic_quality_−ε1/ε2_at_633_nm": 0.06, "colour_CIELAB": {"L*": 83, "a*": 1, "b*": 3, "C*": 3}, "sunlight_absorbed_by_an_opaque_piece_percent": 37, "daylight_through_a_10_nm_film_percent": 17, "width_of_hyperbolic_range_eV": 0.0, "absorption_of_a_small_sphere_in_water_um2_per_um3": {"400 to 700 nm": 12, "700 to 1350 nm": 5.8}, "mean_interband_ε2_from_800_to_2500_nm": 23}, "ground_state": {"method": "r²SCAN", "program": "dft", "energy_above_hull_meV_per_atom": 43, "magnetic_order": "ferromagnetic"}, "notes_on_the_results": {"notes": ["The free electrons' plasma energy is 5.90 eV (5.9 across c and 6.0 along c). The mean ε₁ first rises through zero at 1.36 eV, but with an ε₂ of 21 that is too damped to count as a plasmon. The mean ε has no plasmon up to 24 eV.", "Up to 8 eV, the mean ε₂ of the transitions between bands has local peaks of 33 at 1.9 eV and 4.8 at 7.2 eV. It is already over 1 at 0.3 eV, the lowest energy that is looked at, so no onset is given.", "At 633 nm, by axis, ε is −3.4 + 31i across c and 0.38 + 38i along c.", "Between 0.5 and 5 eV, a small sphere of it in water absorbs with its most prominent peak at 1.48 eV, where its cross-section for each volume is 6.9 μm² per μm³ and ε is 3.4 + 19i for the polarisation that absorbs most. By 5 eV that cross-section has risen further, to 102. The sphere's plasmon needs ε₁ near −3.5 and a small ε₂.", "From 6.49 eV to 6.95 eV, ε₁ is negative for one polarisation and positive for another, and that is the widest of several such stretches. But to count as hyperbolic it has to be larger in size than ε₂ in both, and no such range is 0.05 eV wide. Within that stretch it comes nearest at 6.76 eV, where ε is 0.39 + 4.1i across c and −0.46 + 4.0i along c."]}, "run_times": {"this_property": ["r²SCAN single point with independent-particle optics (4 atoms, 3,888 k-points, 972-point k-mesh for the optics, 73 bands, k·p interpolation between the k-points, spin-polarised): 1.8 min on 4 vCPUs (AMD EPYC)."]}}